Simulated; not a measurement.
{"formula": "CaScPt", "space_group": "P4/nmm", "property": "orbital make-up of the electronic states", "method": {"name": "r²SCAN, with Löwdin's projections of the states", "program": "our DFT code", "known_error": "In our tests on 61 crystals, our DFT code and VASP agreed within 0.05 eV on a centre and 1 point on a share nine times in ten, but another choice of orbitals often changes a share by 10 to 60% of itself, and typically moves a centre by 0.1 eV, or by 0.3 for an early metal's d and 0.7 for a metal's p."}, "notes": ["Our DFT code projects the states on free atoms' orbitals, made orthogonal by Löwdin's method, and our own script averages over energy, so counts and shares are approximate.", "A shell's centre is the mean energy of the middle 80% of its filled states, over all its element's atoms, and its marks are the means around their 10% and 90% points. Its count includes its share of the bonds, so a formally empty shell has one too.", "Energies are from the Fermi level, and states are counted down to −12 eV, or −17 for Sc 3d. A shell may have gaps between its marks, so its centre is a mean and needn't be a level. Weight in a distant band can pull a mark far out, and the centre too.", "Densities of states are of both spins, and are converged to about 5%, except beside narrow peaks and in dips. Those at the Fermi level are averaged over about 0.1 eV, so beside a steep edge they take in its tail.", "The rest of the states lies in shells that aren't named, such as most elements' outer s, or in no orbital, as between the atoms. Most metals' empty p shells aren't projected on, so their neighbours' counts and shares take in part of that weight.", "The empty d shell of Ca is projected on for the shares, and not for the counts.", "The d shells of Ca and Sc are wide enough to take in part of the neighbours' states, so their weight in the filled states and at the Fermi level can be too high.", "These states are calculated without spin–orbit coupling, which would split Pt 5d."], "caution": "The crystal's structure or ground state is in some doubt; see the notes after the results.", "values": {"filled_shells": {"Sc 3d": {"electrons_per_atom": 1.9, "centre_eV": -2.46, "lower_mark_eV": -4.1, "upper_mark_eV": -0.2}, "Pt 5d": {"electrons_per_atom": 9.2, "centre_eV": -3.69, "lower_mark_eV": -4.1, "upper_mark_eV": -3.3}}, "states_at_the_fermi_level_per_eV_per_atom": 1.05, "mean_states_per_eV_per_atom_in_ranges_from_the_fermi_level": {"−1.5 to 0 eV": 0.47, "−0.3 to 0 eV": 0.67, "0 to 0.3 eV": 1.31, "0 to 1.5 eV": 0.98}, "shares_at_the_fermi_level_percent": {"Sc 3d": 42, "Ca 3d": 20, "Pt 5d": 5, "the rest": 34}, "states_at_the_fermi_level_per_eV_per_atom_of_its_element": {"Ca 3d": 0.63, "Sc 3d": 1.32, "Pt 5d": 0.14}}, "structure": {"origin_choice": 2, "cell": {"a": 4.458, "c": 7.43}, "sites": [["Ca", "2c", 0.25, 0.25, 0.3669], ["Sc", "2a", 0.75, 0.25, 0], ["Pt", "2c", 0.25, 0.25, 0.7937]], "relaxed_in": "r²SCAN", "starting_structure": "a calculated one from the Alexandria database"}, "ground_state": {"method": "r²SCAN", "program": "our DFT code", "energy_above_hull_meV_per_atom": 15, "magnetic_order": "none"}, "notes_on_the_results": {"notes": ["Within 1.5 eV of the Fermi level the density of states, per eV and atom and averaged over about 0.1 eV, is highest (1.63) at +1.35 eV. Within 1.5 eV of the Fermi level it is lowest (0.21) at −0.80 eV.", "The remaining notes are on the crystal's structure and ground state.", "The crystal lies 15 meV per atom above another structure of this formula, one built by analogy with a form of CaMgPd, in space group Pnma."]}, "run_times": {"this_property": ["Our DFT code, r²SCAN single point with density of states, 2 runs (6 atoms, 320 k-points, 2,025-point k-mesh for the density of states): 31 to 32 s each on 4 vCPUs (AMD EPYC).", "Of these, the runs added for the analysis of the shells (methods run: r²SCAN) used 2.1 vCPU-minutes.", "Of these, the runs added for the analysis of the Fermi level (methods run: r²SCAN) used 2.1 vCPU-minutes.", "A calculation may also rest on runs that weren't added for it."]}}